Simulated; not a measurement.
{"formula": "Sc4MgZnAl2", "space_group": "R-3m", "property": "plasma frequency and Fermi velocity", "method": {"name": "r²SCAN", "program": "The DFT code and BoltzTraP2 26.3.1", "known_error": "In our tests on 28 metals, its plasma frequencies missed the measured ones by 13% in the median and were mostly too high, most of all in the magnets Fe and FeSn, at 1.7 and 2.6 times the measured."}, "notes": ["BoltzTraP2 interpolated the bands from 396 irreducible k-points. The sums over the Fermi surface are at 300 K, without spin–orbit coupling. The plasma frequency is Drude's, unscreened. All electrons are taken to have one mean free path λ, which isn't calculated. Correlations that make electrons heavier are left out."], "structure": {"cell": {"a": 4.824, "c": 23.652}, "sites": [["Sc", "6c", 0, 0, 0.1294], ["Sc", "6c", 0, 0, 0.3802], ["Mg", "3a", 0, 0, 0], ["Zn", "3b", 0, 0, 0.5], ["Al", "6c", 0, 0, 0.2546]], "relaxed_in": "r²SCAN", "starting_structure": "a calculated one from the Alexandria database"}, "values": {"plasma_frequency_eV": 2.98, "rms_fermi_velocity_1e5_m_per_s": 3.31, "resistivity_times_mean_free_path_1e-16_ohm_m2": 20.0, "lowest_plasma_frequency_eV": 2.89, "highest_plasma_frequency_eV": 3.14, "resistivity_times_mean_free_path_along_best_axis_1e-16_ohm_m2": 19.2, "resistivity_times_mean_free_path_along_worst_axis_1e-16_ohm_m2": 20.5}, "ground_state": {"method": "r²SCAN", "program": "dft", "energy_above_hull_meV_per_atom": 0, "magnetic_order": "none"}, "notes_on_the_results": {"notes": ["The plasma frequency is 2.89 eV in the ab plane and 3.14 along c, with a root mean square of 2.98. On their own k-mesh, these sums have 0.61 states per eV and atom at the Fermi level.", "The resistivity times λ is 20.5 × 10⁻¹⁶ Ω m² in the ab plane and 19.2 along c, with a harmonic mean of 20.0."]}, "run_times": {"this_property": ["r²SCAN single point with band energies, 2 runs (8 atoms, 256 k-points): 10 s (bands at 58 k-points) and 13 s (bands at 144 k-points) on 4 vCPUs (AMD EPYC).", "r²SCAN single point with band energies, 3 runs (8 atoms, 256 k-points): from 7 s (bands at 396 k-points) to 10 s (bands at 320 k-points) on 16 vCPUs (AMD EPYC), summing to 25 s.", "BoltzTraP2, band interpolation and Boltzmann transport, 3 runs (8 atoms, 4 bands): from 3 s (58 irreducible k-points) to 3 s (396 irreducible k-points) on 4 vCPUs (AMD EPYC), summing to 9 s.", "Together these used 8.8 vCPU-minutes."]}}